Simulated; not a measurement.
{"formula": "Sb4Te3Se3", "space_group": "Cm", "property": "piezoelectric response", "method": {"name": "r²SCAN+rVV10, from the Berry phases and stresses of strained cells, the Born charges and the vibrations at Γ, at 0 K, with the response to a field in r²SCAN", "program": "dft", "known_error": "In our tests of r²SCAN on three crystals like wurtzite, d₃₃ was 2 to 20% from the measured one, and a soft crystal's coefficients, or those whose electrons' and atoms' parts largely cancel, can be much further off."}, "notes": ["The coefficients are the independent ones of one domain, in Voigt's notation, with x along a and y in the plane of a and b. e is for a held strain, and d for a free crystal.", "The values leave out spin–orbit coupling.", "The remaining notes are on the crystal's structure and ground state.", "Without spin–orbit coupling, a narrow gap in r²SCAN+rVV10 of a compound of Sb, Te, Hg or Tl can be too wide as well as too narrow.", "With spin–orbit coupling a gap in r²SCAN+rVV10 is usually too narrow, so it needn't be nearer the real one than the gap without."], "structure": {"cell": {"a": 20.249, "b": 4.159, "c": 7.199, "beta": 96.97}, "sites": [["Sb", "2a", 0, 0, 0], ["Sb", "2a", 0.18, 0, 0.3885], ["Sb", "2a", 0.4971, 0, 0.4998], ["Sb", "2a", 0.6774, 0, 0.8991], ["Te", "2a", 0.4119, 0, 0.807], ["Te", "2a", 0.7654, 0, 0.5897], ["Te", "2a", 0.9111, 0, 0.3008], ["Se", "2a", 0.0897, 0, 0.6987], ["Se", "2a", 0.253, 0, 0.088], ["Se", "2a", 0.5885, 0, 0.1969]], "relaxed_in": "r²SCAN+rVV10", "starting_structure": "a calculated one from the Materials Project"}, "values": {"largest_longitudinal_e_C_per_m2": null, "largest_longitudinal_d_pC_per_N": null, "largest_shear_d_pC_per_N": null, "size_of_hydrostatic_d_pC_per_N": null, "largest_longitudinal_g_mV_m_per_N": null, "largest_thickness_coupling_k2_percent": null, "largest_shear_thickness_coupling_k2_percent": null, "largest_clamped_film_e31f_C_per_m2": null, "largest_harvesting_figure_GPa": null, "e_C_per_m2": null, "d_pC_per_N": null}, "ground_state": {"method": "r²SCAN+rVV10", "program": "dft", "energy_above_hull_meV_per_atom": 3, "magnetic_order": "none"}, "notes_on_the_results": {"notes": ["The numbers that follow are only as calculated, and are too unsure to count as results. In r²SCAN+rVV10 the least direct gap is only 0.23 eV, under our limit of 0.3 eV, below which the response to a field may not be converged. The response to a field didn't converge with the k-points. The DFT code puts the error of ε∞ at 2.7.", "Piezoelectric stress coefficients, with x along a and y in the plane of a and b: e₁₁ = 0.25, e₁₂ = 0.11, e₁₃ = 0.01, e₁₅ = 0.02, e₂₄ = −0.82, e₂₆ = 0.30, e₃₁ = 0.10, e₃₂ = −0.52, e₃₃ = 0.39 and e₃₅ = 0.04 C/m².", "Elastic constants, with the atoms free and no field: C₁₁ = 33.7, C₁₂ = 15.9, C₁₃ = 19.7, C₂₂ = 84.7, C₂₃ = 23.3, C₃₃ = 77.6, C₄₄ = 32.8, C₅₅ = 19.3, C₆₆ = 15.9, C₁₅ = −1.9, C₂₅ = 8.6, C₃₅ = −11.4 and C₄₆ = 7.6 GPa.", "The longitudinal e is largest in size along (x, y, z) = (−0.21, 0.84, 0.50), at −0.83 C/m². Of that, −0.15 comes from the electrons with the atoms held, and −0.68 from the atoms' shifts, to which the vibration at 42 cm⁻¹ (78% Sb and 20% Te, by kinetic energy) gives −0.50.", "A plate's most nearly longitudinal thickness vibration has a coupling k² of up to 1.0%, with the plate's normal along (x, y, z) = (0.99, 0.00, 0.14). Along it, the static permittivity with the cell held is 22.7, and the stiffness against stretching is 34 GPa. A shear thickness vibration's k² is up to 1.4%, with the normal along b. Its motion is along (x, y, z) = (0.94, 0.00, −0.35), with an e of 0.57 C/m² in size and a stiffness at zero field of 13.0 GPa. The static permittivity along that normal is 194.", "In a film that its substrate holds in the plane, the transverse coefficient e₃₁,f, which is the charge on its faces for a stretch in the plane, is up to 1.11 C/m² in size, with the film's normal along (x, y, z) = (−0.06, 0.87, 0.49). With that normal, e₃₁,f is +1.11 C/m² for a stretch along (x, y, z) = (−0.22, −0.49, 0.84), against +0.22 for one across that. Of the +1.11, +0.19 comes from the electrons with the atoms held, and +0.92 from the atoms' shifts. The harvesting figure e₃₁,f²/ε is up to 0.8 GPa, with the normal along (x, y, z) = (−0.05, 0.86, 0.51), where e₃₁,f is 1.10 C/m² in size and the film's relative permittivity is 183.", "In size, the largest longitudinal d is 21.8 pC/N, along (x, y, z) = (−0.42, 0.81, 0.41). The largest voltage coefficient g of a plate with electrodes on its faces, which is d over the free crystal's permittivity, both along its normal, is 44.3 mV m/N, along (x, y, z) = (0.99, 0.00, 0.15). The largest shear coefficient of any cut is 47.9 pC/N in size, with the field along b, and the shear in a plane that contains the field. The hydrostatic coefficient, which is the polarisation that an equal pressure on all sides gives, is 7.0 pC/N in size."]}, "run_times": {"this_property": ["r²SCAN+rVV10 finite-difference Γ-point phonons with their ground state (10 atoms, 144 k-points): 8.4 min on 16 vCPUs (Intel Xeon).", "r²SCAN DFPT permittivity and Born charges with their ground state (10 atoms, 144 k-points, 720-point k-mesh for the field's response in a reduced basis): 7.9 min on 16 vCPUs (AMD EPYC).", "r²SCAN DFPT permittivity and Born charges with their ground state (10 atoms, 540 k-points, 4,480-point k-mesh for the field's response in a reduced basis): 22 min on one H100 GPU.", "r²SCAN+rVV10 single point with Berry-phase polarisation, 9 runs (10 atoms, 847 k-points): 4.4 to 8.8 min each on 16 vCPUs (AMD EPYC), summing to 55 min.", "Together these used 19 vCPU-hours and 22 min of an H100."]}}